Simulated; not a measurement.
{"formula": "Fr3AuS2", "space_group": "R-3c", "property": "spin–orbit splittings at the band edges", "method": {"name": "r²SCAN with spin–orbit coupling", "program": "dft", "known_error": "In our tests on 11 semiconductors with no atom heavier than tellurium, r²SCAN's split-off energies were typically 5% under the measured ones (in Carrier and Wei, arXiv:cond-mat/0403409), while its gaps are usually too narrow, and its spin splittings have had only one test against measurement (Sakano et al., arXiv:1205.3005)."}, "notes": ["The bands, and so the gap, were made self-consistent with spin–orbit coupling, with no atom moved.", "The crystal has an inversion, which with time reversal keeps every level twofold, so no band's spins are split.", "The remaining notes are on the crystal's structure and ground state.", "Nearly all the compounds of Fr from which the hull is built are copies of like elements' compounds, so a missing competing phase is likelier than usual.", "The gap in r²SCAN+rVV10 is typically 20 to 30% too narrow, by our tests."], "values": {"r²SCAN_gap_without_the_coupling_eV": 2.13, "r²SCAN_gap_with_the_coupling_eV": 2.08, "valence_top_at": "Γ", "conduction_bottom_at": "Γ", "valence_spin_splitting_meV": 0, "valence_spin_splitting_coefficient_α_eV_Å": 0, "conduction_spin_splitting_meV": 0, "conduction_spin_splitting_coefficient_α_eV_Å": 0}, "structure": {"cell": {"a": 9.568, "c": 18.695}, "sites": [["Fr", "18e", 0.2817, 0, 0.25], ["Au", "6b", 0, 0, 0], ["S", "12c", 0, 0, 0.1239]], "relaxed_in": "r²SCAN+rVV10", "starting_structure": "a guess, made by putting other elements into another crystal's structure, with its cell estimated from like compounds, by learned potentials and a fit to DFT's volumes"}, "ground_state": {"method": "r²SCAN+rVV10", "program": "dft", "energy_above_hull_meV_per_atom": 0, "magnetic_order": "none"}, "notes_on_the_results": {"notes": ["Without the coupling, neither edge is a threefold level that lies clear of the other bands, so no split-off energy is given."]}, "run_times": {"this_property": ["r²SCAN single point, 2 runs (12 atoms): 29 s (3×3×3 k-mesh) and 45 s (80 k-points) on 4 vCPUs (Intel Xeon).", "r²SCAN single point with band energies, 2 runs (12 atoms, 3×3×3 k-mesh): 34 s (bands at 3 k-points) and 65 s (bands at 35 k-points) on 4 vCPUs (Intel Xeon).", "r²SCAN+SOC single point with band energies (12 atoms, 3×3×3 k-mesh, with a search for the band edges over many further k-points): 5.4 min on 16 vCPUs (Intel Xeon).", "Together these used 98 vCPU-minutes."]}}